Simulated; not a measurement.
{"material": "amorphous Hf₆₀Cu₄₀", "nominal_atomic_percent": {"Cu": 40.0, "Hf": 60.0}, "how_its_cells_were_made": "The learned potential PET-MAD-S 1.6 cooled 6 melts of about 100 atoms (starting temperature 2100 to 2500 K) at 16 to 20 K/ps, with its pressure corrected to DFT's, to 45% of their starting temperature, and then to 300 K in a few ps. VASP, in r²SCAN at one k-point, without spin, then relaxed each glass's atoms and volume at 0 K. So fast a quench leaves more disorder than a real glass has, and the composition may really crystallise or unmix.", "cells": 6, "density": {"method": "The volume that VASP's r²SCAN gave after the learned potential's quench.", "known_error": "Against 31 measured amorphous metals it was 3% high on average, and its root-mean-square error in a change was 9%.", "g_per_cm3": 12.3}, "resistivity": {"method": "Calculated by the Kubo–Greenwood formula, in r²SCAN without spin, by our plane-wave PAW DFT code, at 500 eV on a shifted 3×3×3 mesh. The formula's delta function is broadened to a half-width of 0.1 eV at 1/e of its height. The cells' conductivities are averaged over the axes and then over the cells. The structure is VASP's relaxed one, with no thermal motion, so the temperature enters only by the Fermi function. Spin–orbit coupling, localisation beyond the cell, and a real sample's impurities, voids and surfaces are left out.", "known_error": "It narrowly missed our bar on 93 measured amorphous metals with under 40% of Mn, Fe and Co. It was about 10% low on average, and the root-mean-square error of the logarithm was 26% (32% among films), against 53% for one constant. By a split made afterwards, the 71 that are based on transition metals give 21% against 28%, with 83% of clearly different pairs in the right order, where our bar is 85%. All ten that measure over 300 µΩ cm came out at 0.4 to 0.7 of that. Only one of the 93 held nitrogen, and none was a boride or phosphide of an early transition metal.", "numerical_tests": "In tests on other cells, a 4×4×4 mesh moved seven resistivities by −2 to +7%. In PBEsol, 200 atoms moved three glasses' by about 1%, and raised a better conductor's by 19%. Our own sum on VASP's matrix elements agreed within 3% in three cells, in r²SCAN and PBEsol.", "cautions": ["Some of these results are doubtful; see the notes after them."], "at_300_k_microohm_cm": 194.0, "its_standard_error_over_the_cells": 4.0, "by_cell_microohm_cm": {"1": 191.0, "2": 191.0, "3": 197.0, "4": 202.0, "5": 178.0, "6": 209.0}, "at_other_broadenings_microohm_cm": {"0.05 eV": 200.0, "0.2 eV": 186.0, "0.4 eV": 176.0}, "notes_on_the_results": {"cautions": ["In cells 1 and 2, the program found no broadening at which the conductivity is level at 300 K.", "Among the checked alloys that were calculated at 100 to 200 µΩ cm, one constant did as well as this method (22%), so a small difference from another such alloy may not be real."]}}, "thermal_conductivity": {"method": "The electrons' part is from the same Kubo–Greenwood sums, in r²SCAN without spin, by our plane-wave PAW DFT code. The vibrations' part is by the harmonic theory of Allen and Feldman, in r²SCAN without spin, by our plane-wave PAW DFT code. That relaxed the atoms of cells 1 and 2 again, and found the force constants by perturbation theory, at 500 eV and Γ with the levels smeared by 0.2 eV. They were interpolated to 4×4×4 wavevectors, and the theory's delta function was given a standard deviation of 0.4 to 0.41 meV. The structure is frozen at every temperature. Anharmonicity and the long free paths of sound waves are left out.", "known_error": "It failed our check on 17 totals from laboratories, with a root-mean-square error of the logarithm of 44%, against 42% for a guess from one resistivity for all. Without one paper's three Fe–Sn films, whose values are indirect, those are 27 and 39%. By a split made afterwards, the seven non-magnetic ones, all bulk glasses of Zr or Pd, give 9 and 15%, but are too few to judge by. The electrons' part has the resistivity's error. In five non-magnetic glasses the vibrations' part was 0.4 to 0.8 of what the measured total leaves after the Wiedemann–Franz law. Only room temperature was compared.", "cautions": ["Some of these results are doubtful; see the notes after them."], "total_at_300_k_w_per_m_k": 4.24, "electrons_part_at_300_k_w_per_m_k": 3.8, "their_lorenz_number_v2_per_k2": 2.46e-08, "vibrations_part_at_300_k_w_per_m_k": 0.44, "total_by_temperature_w_per_m_k": {"100 K": 1.64, "150 K": 2.3, "200 K": 2.95, "250 K": 3.59, "300 K": 4.24, "400 K": 5.53, "500 K": 6.86, "600 K": 8.22}, "notes_on_the_results": {"cautions": ["In cell 2, some interpolated modes away from Γ are imaginary, and are left out."]}}, "thermopower": {"method": "The same Kubo–Greenwood sums, in r²SCAN without spin, by our plane-wave PAW DFT code.", "known_error": "It isn't converged in the mesh or the broadening, and halving or doubling that flipped its sign in about a third of 270 alloys. In three papers' nine glasses, eight of them based on Ca or Ga, its sign was right, and its root-mean-square error was 4 µV/K, against 6 for guessing zero. It didn't follow their changes with composition.", "at_300_k_microvolt_per_k": 4.3, "its_standard_error_over_the_cells": 2.0, "at_other_broadenings_microvolt_per_k": {"0.05 eV": 4.3, "0.2 eV": 3.3}}, "density_of_states": {"method": "Our sums over the same levels, in r²SCAN without spin, by our plane-wave PAW DFT code, each broadened by exp(−x²/s²) with s = 0.15 eV, and counting both spins.", "known_error": "It wasn't checked against measurements. A measured Sommerfeld coefficient is larger than the bare one, by the electrons' coupling to vibrations and spins.", "at_the_fermi_level_per_ev_and_atom": 0.79, "bare_sommerfeld_coefficient_mj_per_k2_and_mole_of_atoms": 1.9, "by_depth_below_the_fermi_level_per_ev_and_atom": {"0.5 eV": 0.95, "1 eV": 0.88, "1.5 eV": 0.65, "2 eV": 0.58, "2.5 eV": 0.69, "3 eV": 1.72, "3.5 eV": 2.32, "4 eV": 2.45, "4.5 eV": 1.63, "5 eV": 0.49, "5.5 eV": 0.24, "6 eV": 0.17, "6.5 eV": 0.15, "7 eV": 0.1, "7.5 eV": 0.09, "8 eV": 0.06}}, "thermodynamics": {"method": "Our harmonic sums over the modes of cells 1 and 2, in r²SCAN without spin, by our plane-wave PAW DFT code, at constant volume and with no part for electrons or spins.", "known_error": "They weren't checked against measurements. They leave out anharmonicity, expansion, the glass transition and the configurational entropy.", "heat_capacity_j_per_g_k": {"100 K": 0.142, "150 K": 0.164, "200 K": 0.174, "250 K": 0.179, "300 K": 0.182, "400 K": 0.184, "500 K": 0.186, "600 K": 0.186}, "vibrational_entropy_at_300_k_j_per_k_and_mole_of_atoms": 41.2, "zero_point_energy_mev_per_atom": 23.3}, "run_times": ["r²SCAN ground state and Kubo–Greenwood sums in our DFT code, 6 runs (100 atoms): 603 to 772 s each on 16 vCPUs (AMD EPYC).", "r²SCAN relaxation, perturbation theory and Allen–Feldman sums in our DFT code, 2 runs (100 atoms): 6,380 to 6,715 s each on 16 vCPUs (AMD EPYC)."]}